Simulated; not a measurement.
{"material": "amorphous Nb₀.₆Hf₀.₄O₁.₆₇N₀.₄₂ on InGaAs₂", "family": "amorphous insulators on silicon, germanium and other cubic channels", "design": {"channel": "InGaAs2", "host": "Nb", "guest": "Hf", "share": 0.4, "nitrogen": 0.2}, "what": "one cell of amorphous Nb₀.₆Hf₀.₄O₁.₆₇N₀.₄₂", "formula": "Hf13Nb20N14O55", "method": "Quenched from the melt with the learned potential PET-MAD, which also gave the vibrations, and relaxed with its cell in r²SCAN (our DFT code). The gap with vibrations is from one snapshot, so its difference from the gap at rest is noisy. A gap is at Γ. It passes over one filled level for every 20 anions, and up to as many empty ones that are spread over fewer than ten atoms. The optical permittivity is from r²SCAN in VASP.", "check_against_measurements": {"summary": "This method failed its check, against internal photoemission from one group on 12 channels and photoemission from seven groups on silicon. Between channels, a change in the insulator's conduction edge over the channel's valence edge was 0.68 eV off (root mean square), where 0.5 was allowed and predicting no change gives 0.70. A change of insulator was 0.69 eV off for electrons, against 0.64, and 0.87 for holes, against 0.92. Without silica, both were about twice as far off as predicting no change. Against internal photoemission, the conduction edges of insulators other than silica lay 0.5 eV too low on silicon, on average, and 0.5 eV too high on germanium. Barriers for holes were 0.7 eV too high on average, and Al₂O₃'s and HfO₂'s on silicon 0.9 to 2.3 eV too high. Nine of the alloy channels weren't compared, SiGe among them. The channel's gap, which the barrier for electrons subtracts, is unchecked, as are the density, the permittivity and the bonds.", "properties": {}}, "caveats": ["By our own rule, a cell is partly crystallised if its cations' strongest Bragg peak is over half a perfect crystal's. Glassy ones have 0.15 to 0.4 of it, and some lie between.", "The hybrid's gaps of these glasses can miss those of real films by about 2 eV either way. Silica's is 9.9 eV against a measured 8.9 (Afanas'ev and Stesmans, 2000)."], "quench_ps": 13.8, "partly_crystallised": false, "gap_ev": {"r2scan": 2.715, "hse06": 3.557, "dielectric_dependent_pbe0": 4.037, "dielectric_dependent_pbe0_with_vibrations": 4.12}, "cations": {"Hf": {"anions_around": 6.154, "median_bond_angstrom": 2.113}, "Nb": {"anions_around": 5.25, "median_bond_angstrom": 1.964}}, "largest_force_left_ev_angstrom": 0.045, "structure_from_learned_potential": {"lattice_angstrom": [[11.468, 0.0, 0.0], [0.0, 11.468, 0.0], [0.0, 0.0, 11.468]], "sites_fractional": [["O", 0.0612, 0.9739, 0.1298], ["O", 0.4775, 0.6518, 0.4654], ["O", 0.458, 0.8753, 0.3702], ["O", 0.3773, 0.0697, 0.4149], ["Nb", 0.9438, 0.2347, 0.7149], ["Nb", 0.0187, 0.1463, 0.4005], ["N", 0.6829, 0.406, 0.1291], ["Nb", 0.1389, 0.9899, 0.7998], ["O", 0.3097, 0.2526, 0.6256], ["N", 0.7602, 0.7533, 0.7916], ["Hf", 0.603, 0.5837, 0.1738], ["O", 0.4713, 0.7085, 0.1762], ["Nb", 0.035, 0.4033, 0.9845], ["O", 0.585, 0.139, 0.1762], ["N", 0.7467, 0.6479, 0.0713], ["Hf", 0.7216, 0.2416, 0.5057], ["Hf", 0.8166, 0.9782, 0.5133], ["Nb", 0.8207, 0.642, 0.4155], ["N", 0.2666, 0.9852, 0.6667], ["Nb", 0.6738, 0.0049, 0.0787], ["O", 0.5582, 0.4686, 0.3218], ["O", 0.0074, 0.3071, 0.8448], ["O", 0.4462, 0.9044, 0.7933], ["Hf", 0.5914, 0.3, 0.2482], ["O", 0.5897, 0.0656, 0.945], ["O", 0.3858, 0.2145, 0.9696], ["O", 0.152, 0.0251, 0.4541], ["O", 0.0015, 0.3707, 0.6196], ["N", 0.9118, 0.7786, 0.2341], ["N", 0.6481, 0.5207, 0.8699], ["O", 0.1213, 0.528, 0.9171], ["N", 0.7152, 0.5721, 0.5155], ["N", 0.231, 0.0332, 0.9259], ["Hf", 0.6783, 0.1407, 0.7699], ["N", 0.5936, 0.3559, 0.5696], ["O", 0.5514, 0.7479, 0.9321], ["O", 0.8429, 0.5456, 0.2737], ["O", 0.1325, 0.2454, 0.47], ["O", 0.8076, 0.0463, 0.1739], ["N", 0.4033, 0.9374, 0.044], ["Nb", 0.2352, 0.9516, 0.0888], ["Nb", 0.415, 0.7701, 0.0383], ["Hf", 0.5355, 0.0369, 0.3205], ["Hf", 0.3246, 0.8019, 0.7121], ["O", 0.944, 0.9802, 0.3722], ["O", 0.4103, 0.4744, 0.57], ["O", 0.4169, 0.3208, 0.2001], ["Nb", 0.2954, 0.9293, 0.4143], ["O", 0.2465, 0.903, 0.2688], ["Nb", 0.308, 0.253, 0.1019], ["Nb", 0.9041, 0.6514, 0.1316], ["O", 0.8558, 0.1068, 0.8005], ["O", 0.481, 0.5449, 0.0332], ["O", 0.6921, 0.0903, 0.5913], ["O", 0.5836, 0.1907, 0.3955], ["O", 0.4189, 0.4336, 0.8091], ["O", 0.8933, 0.9208, 0.65], ["O", 0.335, 0.6832, 0.8981], ["Nb", 0.2125, 0.1263, 0.5892], ["Hf", 0.5994, 0.7921, 0.4285], ["O", 0.5978, 0.915, 0.182], ["O", 0.795, 0.797, 0.4632], ["O", 0.2045, 0.5262, 0.4509], ["Hf", 0.1489, 0.6984, 0.9309], ["O", 0.6807, 0.2648, 0.8969], ["O", 0.2593, 0.6297, 0.674], ["O", 0.9976, 0.4009, 0.3565], ["O", 0.1658, 0.3316, 0.0579], ["Hf", 0.8791, 0.3681, 0.2238], ["Nb", 0.5705, 0.4988, 0.4852], ["O", 0.7559, 0.3149, 0.3412], ["O", 0.5977, 0.8259, 0.599], ["O", 0.1691, 0.8101, 0.7931], ["O", 0.0075, 0.9356, 0.8788], ["O", 0.7836, 0.2771, 0.6805], ["O", 0.4988, 0.1693, 0.7563], ["Nb", 0.0557, 0.4523, 0.4892], ["O", 0.7775, 0.9161, 0.9894], ["N", 0.8951, 0.1591, 0.5079], ["Nb", 0.7534, 0.3788, 0.9783], ["N", 0.8911, 0.3158, 0.048], ["Nb", 0.3204, 0.608, 0.5315], ["O", 0.9672, 0.5906, 0.491], ["O", 0.9946, 0.4997, 0.1257], ["O", 0.8752, 0.4978, 0.909], ["O", 0.9803, 0.7061, 0.9939], ["O", 0.6676, 0.6825, 0.3089], ["Nb", 0.4826, 0.5683, 0.8725], ["Hf", 0.4523, 0.3241, 0.6794], ["Nb", 0.6012, 0.8091, 0.7599], ["Hf", 0.8466, 0.9195, 0.8188], ["O", 0.4793, 0.6834, 0.727], ["Hf", 0.4226, 0.0558, 0.8903], ["O", 0.2669, 0.1154, 0.1689], ["O", 0.3014, 0.7905, 0.5272], ["N", 0.084, 0.1263, 0.6963], ["O", 0.9709, 0.2085, 0.2619], ["O", 0.6732, 0.9626, 0.7761], ["Nb", 0.7669, 0.6261, 0.9014], ["O", 0.667, 0.9619, 0.4015], ["Nb", 0.9288, 0.941, 0.2116], ["N", 0.2303, 0.7868, 0.0635]]}, "structure_after_r2scan": {"lattice_angstrom": [[11.438, 0.002, 0.128], [0.002, 11.492, 0.361], [0.128, 0.361, 11.621]], "sites_fractional": [["O", 0.068, 0.9525, 0.133], ["O", 0.4831, 0.6539, 0.4708], ["O", 0.463, 0.8789, 0.3765], ["O", 0.3762, 0.0734, 0.393], ["Nb", 0.9432, 0.2451, 0.7207], ["Nb", 0.0236, 0.1346, 0.3986], ["N", 0.6573, 0.4165, 0.1123], ["Nb", 0.1388, 0.9936, 0.8119], ["O", 0.3096, 0.2538, 0.6245], ["N", 0.763, 0.76, 0.7901], ["Hf", 0.601, 0.5882, 0.1813], ["O", 0.4684, 0.7027, 0.1843], ["Nb", 0.027, 0.4089, 0.9856], ["O", 0.6015, 0.1436, 0.1747], ["N", 0.7393, 0.6631, 0.0801], ["Hf", 0.7166, 0.2383, 0.4943], ["Hf", 0.8143, 0.9733, 0.5117], ["Nb", 0.8231, 0.6403, 0.4036], ["N", 0.2641, 0.992, 0.6804], ["Nb", 0.6788, 0.0054, 0.0788], ["O", 0.5553, 0.4633, 0.3227], ["O", 0.9816, 0.3285, 0.843], ["O", 0.4477, 0.9054, 0.7946], ["Hf", 0.5846, 0.3025, 0.2395], ["O", 0.5886, 0.0688, 0.9495], ["O", 0.381, 0.2093, 0.9634], ["O", 0.1583, 0.019, 0.4691], ["O", 0.0062, 0.3658, 0.6082], ["N", 0.9093, 0.7604, 0.2435], ["N", 0.6417, 0.5195, 0.8688], ["O", 0.1137, 0.536, 0.9119], ["N", 0.7189, 0.5573, 0.5057], ["N", 0.2341, 0.0244, 0.9348], ["Hf", 0.6796, 0.1497, 0.7643], ["N", 0.5862, 0.347, 0.5683], ["O", 0.5688, 0.7354, 0.917], ["O", 0.84, 0.5355, 0.2703], ["O", 0.1313, 0.2363, 0.4685], ["O", 0.8214, 0.0288, 0.1671], ["N", 0.4085, 0.9192, 0.0445], ["Nb", 0.2468, 0.9408, 0.0945], ["Nb", 0.4042, 0.7485, 0.043], ["Hf", 0.541, 0.0397, 0.3182], ["Hf", 0.3219, 0.8058, 0.7218], ["O", 0.9537, 0.9684, 0.3751], ["O", 0.4139, 0.4818, 0.5844], ["O", 0.4115, 0.3109, 0.1881], ["Nb", 0.2979, 0.9324, 0.4137], ["O", 0.2471, 0.8953, 0.2761], ["Nb", 0.3035, 0.2475, 0.0926], ["Nb", 0.8982, 0.6473, 0.1315], ["O", 0.8525, 0.1105, 0.8023], ["O", 0.4626, 0.5658, 0.0296], ["O", 0.692, 0.0891, 0.5881], ["O", 0.5788, 0.1919, 0.391], ["O", 0.4188, 0.4334, 0.8139], ["O", 0.8923, 0.9255, 0.6513], ["O", 0.3327, 0.692, 0.8922], ["Nb", 0.2079, 0.1311, 0.5953], ["Hf", 0.604, 0.7913, 0.4293], ["O", 0.5986, 0.9183, 0.1863], ["O", 0.7975, 0.7896, 0.4604], ["O", 0.2131, 0.5365, 0.4635], ["Hf", 0.1485, 0.6993, 0.9384], ["O", 0.6911, 0.2726, 0.8851], ["O", 0.2563, 0.6345, 0.6834], ["O", 0.0216, 0.4056, 0.3436], ["O", 0.1587, 0.3263, 0.046], ["Hf", 0.8953, 0.3622, 0.228], ["Nb", 0.5696, 0.4951, 0.4835], ["O", 0.7562, 0.3102, 0.3262], ["O", 0.6117, 0.8301, 0.5956], ["O", 0.1618, 0.8146, 0.8008], ["O", 0.0017, 0.9413, 0.8859], ["O", 0.7883, 0.2758, 0.6625], ["O", 0.4986, 0.1685, 0.759], ["Nb", 0.0654, 0.4532, 0.4785], ["O", 0.7671, 0.9134, 0.9848], ["N", 0.8894, 0.1502, 0.487], ["Nb", 0.7455, 0.3851, 0.9777], ["N", 0.8847, 0.322, 0.0553], ["Nb", 0.3243, 0.6176, 0.5453], ["O", 0.9697, 0.5835, 0.4746], ["O", 0.9996, 0.4988, 0.1229], ["O", 0.8605, 0.5205, 0.9314], ["O", 0.9857, 0.7179, 0.0057], ["O", 0.6665, 0.6821, 0.3108], ["Nb", 0.4807, 0.5704, 0.8657], ["Hf", 0.4461, 0.3259, 0.6854], ["Nb", 0.6037, 0.8188, 0.7563], ["Hf", 0.8457, 0.9251, 0.8181], ["O", 0.4768, 0.6906, 0.7246], ["Hf", 0.4262, 0.0512, 0.8918], ["O", 0.2675, 0.1051, 0.1612], ["O", 0.3096, 0.7996, 0.539], ["N", 0.0837, 0.1365, 0.7089], ["O", 0.9884, 0.2077, 0.2587], ["O", 0.6705, 0.9697, 0.7771], ["Nb", 0.7394, 0.643, 0.912], ["O", 0.6725, 0.9639, 0.3987], ["Nb", 0.9368, 0.9254, 0.2205], ["N", 0.2363, 0.769, 0.0766]]}, "run_times": ["r²SCAN and HSE06 on the channel's crystal in our DFT code (8 atoms): 279 s on 16 vCPUs (AMD EPYC).", "melt, quench and vibrations of the glass with PET-MAD, 6 runs (102 atoms): 808 to 2,005 s each on 4 vCPUs (AMD EPYC, Intel Xeon).", "r²SCAN relaxation of the glass in our DFT code, 6 runs (102 atoms): 357 to 1,742 s each on 16 vCPUs (Intel Xeon).", "levels of the glass in our DFT code, once with HSE06 and twice with dielectric-dependent PBE0, 6 runs (102 atoms): 383 to 773 s each on 16 vCPUs (Intel Xeon).", "melt and quench of the insulator on the channel with PET-MAD, 10 runs (238 atoms): 601 to 1,536 s each on 16 vCPUs (AMD EPYC, Intel Xeon).", "r²SCAN relaxation of the stack in our DFT code, 10 runs (238 atoms): 359 to 952 s each on 16 vCPUs (Intel Xeon)."]}